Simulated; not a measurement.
{"material": "Si/Si₀.₈₇₅Sn₀.₁₂₅ on Si(001)", "family": "junctions of silicon, germanium and tin", "design": {"substrate": "Si", "face": "001", "first": "Si", "second": "Si0.875Sn0.125"}, "junction": "Si/Si₀.₈₇₅Sn₀.₁₂₅ on Si(001)", "substrate": "Si", "face": "001", "method": "VASP 6.6.1, with our DFT code for larger cells. Each layer is strained to the substrate's lattice and relaxed in r²SCAN+rVV10. Its band edges are HSE06's, plus the shift that spin–orbit coupling gives the valence edge in r²SCAN. A superlattice of the two, relaxed in r²SCAN, lines them up. An alloy's conduction edge is the centre of its lowest unfolded valley. An alloy's valence edge comes from the centre of its cell's three top levels, split again by the standard three-band formula, with its parents' calculated splitting under this strain and the cell's own strength of spin–orbit coupling. For the second layer, our DFT code then relaxed the small cell and several random ones of 256 atoms in r²SCAN+rVV10, under the same strain, and calculated their levels in HSE06. The random cells' mean edges take the place of the small cell's. They are lined up with that cell by the mean potential at their atoms. The two programs' energies are matched at the small cell's highest filled and lowest empty levels, and our DFT code's unfolded weights are scaled to match VASP's in the small cell. The superlattice, the spin–orbit shift and the structures that are shown are the small cell's. In each random cell, the top levels that the strain leaves within 0.1 eV of the highest are averaged and split again, and a valley's centre leaves out levels over 1 eV above its median.", "check_against_measurements": {"summary": "Against 19 measured junctions on (001), the barrier for holes missed by 0.10 eV on average, which passed narrowly. Most were measured by only one laboratory each, 17 have pure silicon as one side, and only three differ in tin, by up to 10%. The four barriers for electrons all join silicon to alloys with at most 35% germanium, so those in germanium-rich or tin alloys are unchecked, as are junctions of germanium with its tin alloys, the (110) face and the gaps.", "properties": {"barrier for holes": {"bar": "met", "least_change_taken_as_resolved": "0.2 eV"}, "barrier for electrons": {"bar": "missed, with only four measured junctions against the six needed, though those were 0.05 eV off on average", "least_change_taken_as_resolved": "0.2 eV"}}}, "limits": "The atoms are at rest and the interfaces abrupt. Each layer is taken as coherent and uniform, whether or not it could be grown so. This method's gaps are mostly too small, by up to about 0.3 eV in cubic III–V compounds, 0.5 in cubic II–VI ones and 0.9 in ZnO, so it can close a narrow gap that is really open. The random cells' standard errors are only from the scatter between them, and their edges aren't known to have converged with their size. A widely spread valley's centre is only a rough stand-in for a band edge, since real states lie below it. It depends a little on how the two programs' energies are matched, and on how far up its levels are counted. Alloys of very unlike anions can have partly localised states above their valence edge. The check against measurements was made without the larger cells, so it doesn't test that step.", "definition": "A barrier is the step in energy that a carrier meets in passing from the first layer into the second, as the mean of the superlattice's two interfaces. For electrons it is the second layer's conduction edge less the first's, and for holes the first layer's valence edge less the second's.", "barriers_eV": {"HSE06": {"electrons": -0.058, "holes": -0.374}, "HSE06 with spin–orbit coupling": {"electrons": -0.058, "holes": -0.424}}, "alignment_as_calculated": "of type I, with both carriers in the second layer, though its smaller barrier is near enough to zero for the method's error to change the type", "first_layer": {"material": "Si", "cell": "four atoms", "unstrained_a_by_Vegards_law_A": 5.432, "mean_strain_in_plane_percent": 0.0, "strain_along_growth_axis_percent": 0.0, "mean_tensile_stress_in_plane_GPa": 0.0, "mean_bond_lengths_A": {"Si–Si": 2.352}, "band_gap_eV": {"HSE06": 1.138, "HSE06 with spin–orbit coupling": 1.123}, "HSE06_valleys_above_conduction_edge_eV": {"Δ": [-0.0, -0.0, 0.0], "X": [0.15, 0.15, 0.15], "L": [1.1, 1.1, 1.1, 1.1], "Γ": [2.18]}, "r2SCAN_splitting_of_top_two_valence_bands_eV": 0.0, "structure_before_relaxing": {"cell_A": [[3.841, 0.0, 0.0], [0.0, 3.841, 0.0], [0.0, 0.0, 5.432]], "symbols": ["Si", "Si", "Si", "Si"], "positions_A": [[0.0, 0.0, 0.679], [1.92, 0.0, 2.037], [1.92, 1.92, 3.395], [0.0, 1.92, 4.753]]}, "structure_after_relaxing": {"cell_A": [[3.841, 0.0, 0.0], [0.0, 3.841, 0.0], [0.0, 0.0, 5.432]], "symbols": ["Si", "Si", "Si", "Si"], "positions_A": [[0.0, 0.0, 0.679], [1.92, 0.0, 2.037], [1.92, 1.92, 3.395], [0.0, 1.92, 4.753]]}}, "second_layer": {"material": "Si0.875Sn0.125", "cell": "one special quasirandom structure of 32 atoms, and 4 random cells of 256 for its edges", "unstrained_a_by_Vegards_law_A": 5.569, "mean_strain_in_plane_percent": -2.46, "strain_along_growth_axis_percent": 1.78, "mean_tensile_stress_in_plane_GPa": -4.2, "mean_bond_lengths_A": {"Si–Si": 2.349, "Si–Sn": 2.513, "Sn–Sn": 2.675}, "band_gap_eV": {"HSE06": 0.707, "HSE06 with spin–orbit coupling": 0.64}, "standard_errors_of_the_random_cells_mean_eV": {"valence_edge": 0.008, "conduction_edge": 0.002, "gap": 0.009}, "HSE06_valleys_above_conduction_edge_eV": {"Δ": [0.0, 0.0, 0.39], "X": [0.13, 0.13, 0.47], "L": [0.99, 0.99, 0.99, 0.99], "Γ": [1.98]}, "splitting_of_top_two_valence_bands_from_its_parents_under_this_strain_eV": 0.103, "small_cells_own_highest_level_above_the_valence_edge_eV": 0.14, "structure_before_relaxing": {"cell_A": [[7.682, 0.0, 0.0], [0.0, 7.682, 0.0], [0.0, 0.0, 11.402]], "symbols": ["Si", "Si", "Si", "Si", "Si", "Si", "Si", "Si", "Si", "Si", "Si", "Si", "Si", "Si", "Si", "Si", "Si", "Si", "Si", "Sn", "Si", "Sn", "Si", "Sn", "Si", "Si", "Si", "Si", "Si", "Si", "Sn", "Si"], "positions_A": [[0.0, 0.0, 0.713], [1.92, 0.0, 2.138], [1.92, 1.92, 3.563], [0.0, 1.92, 4.988], [0.0, 0.0, 6.414], [1.92, 0.0, 7.839], [1.92, 1.92, 9.264], [0.0, 1.92, 10.689], [0.0, 3.841, 0.713], [1.92, 3.841, 2.138], [1.92, 5.762, 3.563], [0.0, 5.762, 4.988], [0.0, 3.841, 6.414], [1.92, 3.841, 7.839], [1.92, 5.762, 9.264], [0.0, 5.762, 10.689], [3.841, 0.0, 0.713], [5.762, 0.0, 2.138], [5.762, 1.92, 3.563], [3.841, 1.92, 4.988], [3.841, 0.0, 6.414], [5.762, 0.0, 7.839], [5.762, 1.92, 9.264], [3.841, 1.92, 10.689], [3.841, 3.841, 0.713], [5.762, 3.841, 2.138], [5.762, 5.762, 3.563], [3.841, 5.762, 4.988], [3.841, 3.841, 6.414], [5.762, 3.841, 7.839], [5.762, 5.762, 9.264], [3.841, 5.762, 10.689]]}, "structure_after_relaxing": {"cell_A": [[7.682, 0.0, 0.0], [0.0, 7.682, 0.0], [0.0, 0.0, 11.337]], "symbols": ["Si", "Si", "Si", "Si", "Si", "Si", "Si", "Si", "Si", "Si", "Si", "Si", "Si", "Si", "Si", "Si", "Si", "Si", "Si", "Sn", "Si", "Sn", "Si", "Sn", "Si", "Si", "Si", "Si", "Si", "Si", "Sn", "Si"], "positions_A": [[0.022, 0.008, 0.709], [1.881, -0.017, 2.157], [1.805, 1.936, 3.423], [0.037, 1.94, 4.902], [0.134, -0.009, 6.211], [1.866, -0.045, 7.789], [1.812, 1.916, 9.1], [0.033, 1.945, 10.637], [0.04, 3.846, 0.728], [1.882, 3.853, 2.15], [1.901, 5.735, 3.541], [0.022, 5.739, 4.922], [0.03, 3.849, 6.32], [1.886, 3.876, 7.799], [1.89, 5.758, 9.248], [0.132, 5.757, 10.758], [3.821, -0.079, 0.844], [5.802, -0.039, 2.128], [5.877, 1.918, 3.444], [3.81, 1.935, 4.911], [3.69, -0.117, 6.35], [5.795, 0.062, 7.685], [5.891, 2.046, 9.193], [3.829, 1.938, 10.638], [3.808, 3.926, 0.863], [5.803, 3.876, 2.128], [5.782, 5.758, 3.57], [3.819, 5.726, 4.937], [3.827, 3.931, 6.459], [5.81, 3.798, 7.696], [5.758, 5.665, 9.367], [3.687, 5.753, 10.778]]}}, "superlattice_before_relaxing": {"cell_A": [[7.682, 0.0, 0.0], [0.0, 7.682, 0.0], [0.0, 0.0, 33.301]], "symbols": ["Si", "Si", "Si", "Si", "Si", "Si", "Si", "Si", "Si", "Si", "Si", "Si", "Si", "Si", "Si", "Si", "Si", "Si", "Si", "Si", "Si", "Si", "Si", "Si", "Si", "Si", "Si", "Si", "Si", "Si", "Si", "Si", "Si", "Si", "Si", "Si", "Si", "Si", "Si", "Si", "Si", "Si", "Si", "Si", "Si", "Si", "Si", "Si", "Si", "Si", "Si", "Si", "Si", "Si", "Si", "Si", "Si", "Si", "Si", "Si", "Si", "Si", "Si", "Si", "Si", "Si", "Si", "Sn", "Si", "Sn", "Si", "Sn", "Si", "Si", "Si", "Si", "Si", "Si", "Sn", "Si", "Si", "Si", "Si", "Si", "Si", "Si", "Si", "Si", "Si", "Si", "Si", "Sn", "Si", "Si", "Si", "Si"], "positions_A": [[0.0, 0.0, 0.679], [1.92, 0.0, 2.037], [1.92, 1.92, 3.395], [0.0, 1.92, 4.753], [0.0, 0.0, 6.111], [1.92, 0.0, 7.469], [1.92, 1.92, 8.827], [0.0, 1.92, 10.185], [0.0, 0.0, 11.543], [1.92, 0.0, 12.901], [1.92, 1.92, 14.259], [0.0, 1.92, 15.617], [0.0, 3.841, 0.679], [1.92, 3.841, 2.037], [1.92, 5.762, 3.395], [0.0, 5.762, 4.753], [0.0, 3.841, 6.111], [1.92, 3.841, 7.469], [1.92, 5.762, 8.827], [0.0, 5.762, 10.185], [0.0, 3.841, 11.543], [1.92, 3.841, 12.901], [1.92, 5.762, 14.259], [0.0, 5.762, 15.617], [3.841, 0.0, 0.679], [5.762, 0.0, 2.037], [5.762, 1.92, 3.395], [3.841, 1.92, 4.753], [3.841, 0.0, 6.111], [5.762, 0.0, 7.469], [5.762, 1.92, 8.827], [3.841, 1.92, 10.185], [3.841, 0.0, 11.543], [5.762, 0.0, 12.901], [5.762, 1.92, 14.259], [3.841, 1.92, 15.617], [3.841, 3.841, 0.679], [5.762, 3.841, 2.037], [5.762, 5.762, 3.395], [3.841, 5.762, 4.753], [3.841, 3.841, 6.111], [5.762, 3.841, 7.469], [5.762, 5.762, 8.827], [3.841, 5.762, 10.185], [3.841, 3.841, 11.543], [5.762, 3.841, 12.901], [5.762, 5.762, 14.259], [3.841, 5.762, 15.617], [0.022, 0.008, 17.005], [1.881, 7.665, 18.453], [1.805, 1.936, 19.719], [0.037, 1.94, 21.198], [0.134, 7.673, 22.507], [1.866, 7.637, 24.085], [1.812, 1.916, 25.396], [0.033, 1.945, 26.933], [0.04, 3.846, 17.024], [1.882, 3.853, 18.446], [1.901, 5.735, 19.837], [0.022, 5.739, 21.218], [0.03, 3.849, 22.616], [1.886, 3.876, 24.095], [1.89, 5.758, 25.544], [0.132, 5.757, 27.054], [3.821, 7.603, 17.14], [5.802, 7.643, 18.424], [5.877, 1.918, 19.74], [3.81, 1.935, 21.207], [3.69, 7.565, 22.646], [5.795, 0.062, 23.981], [5.891, 2.046, 25.489], [3.829, 1.938, 26.934], [3.808, 3.926, 17.159], [5.803, 3.876, 18.424], [5.782, 5.758, 19.866], [3.819, 5.726, 21.233], [3.827, 3.931, 22.755], [5.81, 3.798, 23.992], [5.758, 5.665, 25.663], [3.687, 5.753, 27.074], [0.022, 0.008, 28.342], [1.881, 7.665, 29.79], [1.805, 1.936, 31.056], [0.037, 1.94, 32.535], [0.04, 3.846, 28.36], [1.882, 3.853, 29.783], [1.901, 5.735, 31.173], [0.022, 5.739, 32.555], [3.821, 7.603, 28.477], [5.802, 7.643, 29.761], [5.877, 1.918, 31.077], [3.81, 1.935, 32.544], [3.808, 3.926, 28.496], [5.803, 3.876, 29.76], [5.782, 5.758, 31.203], [3.819, 5.726, 32.569]]}, "superlattice_after_relaxing": {"cell_A": [[7.682, 0.0, 0.0], [0.0, 7.682, 0.0], [0.0, 0.0, 33.301]], "symbols": ["Si", "Si", "Si", "Si", "Si", "Si", "Si", "Si", "Si", "Si", "Si", "Si", "Si", "Si", "Si", "Si", "Si", "Si", "Si", "Si", "Si", "Si", "Si", "Si", "Si", "Si", "Si", "Si", "Si", "Si", "Si", "Si", "Si", "Si", "Si", "Si", "Si", "Si", "Si", "Si", "Si", "Si", "Si", "Si", "Si", "Si", "Si", "Si", "Si", "Si", "Si", "Si", "Si", "Si", "Si", "Si", "Si", "Si", "Si", "Si", "Si", "Si", "Si", "Si", "Si", "Si", "Si", "Sn", "Si", "Sn", "Si", "Sn", "Si", "Si", "Si", "Si", "Si", "Si", "Sn", "Si", "Si", "Si", "Si", "Si", "Si", "Si", "Si", "Si", "Si", "Si", "Si", "Sn", "Si", "Si", "Si", "Si"], "positions_A": [[-0.016, 0.007, 0.637], [1.897, -0.018, 2.028], [1.922, 1.923, 3.373], [0.0, 1.922, 4.745], [0.001, 0.014, 6.134], [1.924, 0.004, 7.49], [1.924, 1.92, 8.854], [0.002, 1.92, 10.215], [0.004, -0.001, 11.578], [1.926, 0.001, 12.946], [1.922, 1.915, 14.323], [-0.005, 1.91, 15.687], [-0.012, 3.841, 0.628], [1.897, 3.863, 2.025], [1.886, 5.762, 3.414], [0.002, 5.761, 4.808], [0.001, 3.828, 6.135], [1.924, 3.836, 7.49], [1.921, 5.76, 8.849], [0.002, 5.759, 10.216], [0.003, 3.838, 11.583], [1.926, 3.834, 12.949], [1.935, 5.759, 14.303], [-0.011, 5.762, 15.62], [3.85, -0.12, 0.731], [5.779, -0.023, 2.052], [5.756, 1.925, 3.382], [3.837, 1.922, 4.749], [3.839, 0.001, 6.117], [5.757, 0.004, 7.488], [5.758, 1.92, 8.855], [3.84, 1.92, 10.214], [3.838, 0.002, 11.573], [5.759, 0.003, 12.929], [5.765, 1.911, 14.308], [3.852, 1.91, 15.683], [3.846, 3.967, 0.721], [5.779, 3.868, 2.041], [5.792, 5.761, 3.432], [3.836, 5.761, 4.751], [3.838, 3.841, 6.118], [5.757, 3.836, 7.488], [5.762, 5.76, 8.85], [3.84, 5.759, 10.215], [3.84, 3.835, 11.578], [5.759, 3.832, 12.94], [5.75, 5.764, 14.28], [3.855, 5.762, 15.678], [-0.004, -0.043, 17.023], [1.907, 7.641, 18.394], [1.806, 1.945, 19.631], [0.063, 1.941, 21.162], [0.147, 7.664, 22.464], [1.865, 7.634, 24.062], [1.81, 1.917, 25.371], [0.039, 1.953, 26.915], [-0.018, 3.872, 16.999], [1.906, 3.869, 18.332], [1.936, 5.719, 19.782], [0.033, 5.731, 21.154], [0.039, 3.853, 22.579], [1.885, 3.878, 24.073], [1.891, 5.758, 25.522], [0.141, 5.754, 27.041], [3.853, 7.676, 17.061], [5.784, 7.654, 18.426], [5.884, 1.914, 19.747], [3.789, 1.938, 21.169], [3.686, 7.571, 22.621], [5.803, 0.063, 23.95], [5.894, 2.049, 25.469], [3.824, 1.946, 26.917], [3.865, 3.838, 17.037], [5.784, 3.855, 18.421], [5.755, 5.753, 19.841], [3.816, 5.719, 21.224], [3.825, 3.923, 22.736], [5.816, 3.798, 23.965], [5.757, 5.663, 25.649], [3.677, 5.749, 27.064], [0.026, 0.015, 28.318], [1.873, 7.682, 29.784], [1.802, 1.912, 31.12], [-0.029, 1.919, 32.544], [0.058, 3.847, 28.361], [1.874, 3.852, 29.84], [1.886, 5.779, 31.198], [-0.01, 5.77, 32.58], [3.811, 7.607, 28.459], [5.803, 7.646, 29.723], [5.873, 1.924, 31.023], [3.864, 1.919, 32.555], [3.784, 3.927, 28.502], [5.803, 3.887, 29.728], [5.792, 5.767, 31.167], [3.846, 5.771, 32.537]]}, "run_times": ["r²SCAN+rVV10 relaxation of the 32-atom cell in our DFT code (32 atoms): 11 s on 16 vCPUs (Intel Xeon).", "HSE06 levels of the 32-atom cell in our DFT code (32 atoms): 14 s on 16 vCPUs (AMD EPYC).", "r²SCAN+rVV10 relaxation of a random cell of 256 atoms in our DFT code, 4 runs (256 atoms): 89 to 118 s each on 32 vCPUs (AMD EPYC, Intel Xeon).", "HSE06 levels of a random cell of 256 atoms in our DFT code, 4 runs (256 atoms): 14 to 21 s each on one H200."]}